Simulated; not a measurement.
{"formula": "Ba4Co2S4I5", "space_group": "I4/m", "property": "effective masses", "method": {"name": "r²SCAN+rVV10 without spin–orbit coupling or phonons, as the bare bands' conductivity masses, averaged over each edge's carriers at 300 K", "program": "The DFT code and BoltzTraP2 26.3.1"}, "notes": ["A carrier's mass is the harmonic mean over directions.", "The distance to the next band is the least at one k-point, among the states within 0.1 eV of the edge.", "A density-of-states mass is that of one band with both spins which would hold as many carriers.", "Spin–orbit coupling on its heavy atoms can change the masses markedly.", "The moments are held in their order, which a real crystal may have lost at 300 K. Another order, even of nearly the same energy, can halve or double a heavy mass.", "Values are capped at 50 mₑ. A heavier mass is only rough, and the interpolation's noise can make it far too light.", "Coordinates of k are in the reciprocal axes of the conventional cell.", "The remaining notes are on the crystal's structure and ground state.", "Without a U, the gap in r²SCAN+rVV10 of a compound with moments on an open d shell can be several times too narrow.", "r²SCAN+rVV10 can choose the wrong magnetic order, or give one to a crystal that really has none."], "caution": "Some of these results are doubtful; see the notes after them.", "values": {"electron_mass_mₑ": 12, "electron_masses_by_direction_mₑ": {"in the ab plane": "over 50", "along c": 4.2}, "electron_density_of_states_mass_mₑ": 6.8, "effective_density_of_conduction_states_at_300_K_per_cm3": 4.4e+20, "conduction_bottom_at": "zone-boundary point k = (1, 0, 0)", "distance_to_the_next_conduction_band_of_its_spin_eV": 0.26, "distance_to_the_conduction_bottom_of_the_other_spin_eV": 0.49, "hole_mass_mₑ": 3.0, "hole_masses_by_direction_mₑ": {"in the ab plane": "over 50", "along c": 1.0}, "hole_density_of_states_mass_mₑ": 4.2, "effective_density_of_valence_states_at_300_K_per_cm3": 2.2e+20, "valence_top_at": "zone-boundary point k = (0.5, 0.5, 0.5)", "distance_to_the_next_valence_band_of_its_spin_eV": 0.29, "distance_to_the_valence_top_of_the_other_spin_eV": 0.11}, "structure": {"cell": {"a": 13.757, "c": 5.083}, "sites": [["Ba", "8h", 0.0577, 0.2501, 0], ["Co", "4d", 0, 0.5, 0.25], ["S", "8h", 0.0999, 0.5844, 0], ["I", "2a", 0, 0, 0], ["I", "8h", 0.2965, 0.3668, 0]], "relaxed_in": "r²SCAN+rVV10", "starting_structure": "a calculated one, made by putting other elements into a structure from the Materials Project or the Crystallography Open Database and relaxing it with the learned potential PET-OMat"}, "ground_state": {"method": "r²SCAN+rVV10", "program": "dft", "energy_above_hull_meV_per_atom": 0, "magnetic_order": "ferrimagnetic"}, "notes_on_the_results": {"notes": ["Electrons, whose edge lies at the zone-boundary point k = (1, 0, 0): 480 mₑ in the ab plane and 4.19 along c, with a harmonic mean of 12.3. Their density-of-states mass, that of one band with both spins which would hold as many carriers as all their valleys do, is 6.77 mₑ. At the edge's own wavevector, the next band of its spin lies 0.34 eV higher. Among the states within 0.1 eV of the edge, that vertical distance falls to about 0.26 eV. The other spin's edge lies about 0.49 eV higher.", "Holes, whose edge lies at the zone-boundary point k = (0.5, 0.5, 0.5): 77 mₑ in the ab plane and 1.03 along c, with a harmonic mean of 3.00. Their density-of-states mass, that of one band with both spins which would hold as many carriers as all their valleys do, is 4.24 mₑ. At the edge's own wavevector, the next band of its spin lies 0.40 eV lower. Among the states within 0.1 eV of the edge, that vertical distance falls to about 0.29 eV. The other spin's edge lies about 0.11 eV lower.", "The gap of these bands, 0.40 eV, is well under HSE06's, 1.65, but HSE06 can overstate the gaps of such compounds, so either may be the nearer.", "The real crystal may be a metal, without these band edges.", "The remaining notes are on the crystal's structure and ground state.", "In its magnetic order, a distortion shifts atoms by up to 0.02 Å, which is averaged out in the structure that is given."], "on_the_method": {"known_error": "We have no test on magnets or on bands as narrow as its electrons' and holes', whose masses depend strongly on the functional, and whose real carriers often hop as small polarons."}}, "run_times": {"this_property": ["r²SCAN+rVV10 single point with band energies, 5 runs (15 atoms, 81 k-points, spin-polarised): from 24 s (bands at 24 k-points) to 3.5 min (bands at 320 k-points) on 16 vCPUs (Intel Xeon), summing to 11 min.", "BoltzTraP2, band interpolation and Boltzmann transport (15 atoms, 7 bands, 387 irreducible k-points): 5 s on 4 vCPUs (AMD EPYC).", "Together these used 2.9 vCPU-hours."]}}